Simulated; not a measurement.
{"formula": "TlCuZrSe3", "space_group": "Cmcm", "property": "effective masses", "method": {"name": "r²SCAN without spin–orbit coupling or phonons, as the bare bands' conductivity masses, averaged over each edge's carriers at 300 K", "program": "The DFT code and BoltzTraP2 26.3.1"}, "notes": ["A carrier's mass is the harmonic mean over directions.", "The distance to the next band is the least at one k-point, among the states within 0.1 eV of the edge.", "Spin–orbit coupling on its heavy atoms can change the masses markedly.", "Coordinates of k are in the reciprocal axes of the conventional cell.", "The remaining notes are on the crystal's structure and ground state.", "r²SCAN puts Cu's and Ag's filled d levels too high, so such a compound's gap is typically 0.6 to 1.1 eV too narrow, and can close."], "caution": "Some of these results are doubtful; see the notes after them.", "structure": {"cell": {"a": 3.872, "b": 14.686, "c": 10.185}, "sites": [["Tl", "4c", 0, 0.2509, 0.25], ["Cu", "4c", 0, 0.5356, 0.25], ["Zr", "4a", 0, 0, 0], ["Se", "4c", 0, 0.9341, 0.25], ["Se", "8f", 0, 0.3749, 0.552]], "relaxed_in": "r²SCAN", "starting_structure": "a calculated one from the Materials Project"}, "values": {"electron_mass_mₑ": 0.7, "electron_masses_by_direction_mₑ": {"along a": 0.27, "along c": 2.4, "along b": 4.4}, "electron_density_of_states_mass_mₑ": 1.2, "effective_density_of_conduction_states_at_300_K_per_cm3": 3.3e+19, "conduction_bottom_at": "Γ", "distance_to_the_next_conduction_band_eV": 0.0, "hole_mass_mₑ": 0.51, "hole_masses_by_direction_mₑ": {"along a": 0.23, "along c": 0.69, "along b": 33}, "hole_density_of_states_mass_mₑ": 1.2, "effective_density_of_valence_states_at_300_K_per_cm3": 3.2e+19, "valence_top_at": "zone-boundary point k = (0, 1, 0)", "distance_to_the_next_valence_band_eV": 0.24}, "ground_state": {"method": "r²SCAN", "program": "dft", "energy_above_hull_meV_per_atom": 0, "magnetic_order": "none"}, "notes_on_the_results": {"notes": ["The gap of these bands, 0.54 eV, is well under HSE06's with spin–orbit coupling, 0.99, so a light band's mass is probably too light."], "on_the_method": {"known_error": "These bands' gap is far from HSE06's, which our tests don't cover, and a light band's mass can then be off by a factor of two or more."}}, "run_times": {"this_property": ["r²SCAN single point with band energies, 6 runs (12 atoms, 96 k-points): from 14 s (bands at 48 k-points) to 32 s (bands at 320 k-points) on 16 vCPUs (AMD EPYC), summing to 2.2 min.", "BoltzTraP2, band interpolation and Boltzmann transport (12 atoms, 5 bands, 658 irreducible k-points): 23 s on 4 vCPUs (Intel Xeon).", "Together these used 37 vCPU-minutes."]}}